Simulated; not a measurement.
{"formula": "Rb2MnSeS2", "space_group": "C2/m", "property": "refractive index and optical absorption", "method": {"name": "r²SCAN+rVV10 by independent particles, moved to HSE06's gap, without excitons, local fields, phonons or spin–orbit coupling", "program": "dft", "known_error": "We have no test on magnets, and in our tests on 54 other crystals with direct gaps over 1.2 eV, it missed the refractive index measured below the gap by 3% on average."}, "notes": ["HSE06 can hold up moments and open a false gap in a compound that is really a metal, as many with one d electron or a mixed valence are.", "The onsets share the error of HSE06's gap. In our tests on 44 magnetic insulators of 3d metals, HSE06 missed the measured gap, mostly an edge of absorption, by 0.7 eV on average, and was usually too wide.", "The remaining notes are on the crystal's structure and ground state.", "Without a U, the gap in r²SCAN+rVV10 of a compound with moments on an open d shell can be several times too narrow.", "r²SCAN+rVV10 can choose the wrong magnetic order, or give one to a crystal that really has none."], "caution": "Some of these results are doubtful; see the notes after them.", "structure": {"cell": {"a": 12.809, "b": 6.846, "c": 9.405, "beta": 119.84}, "sites": [["Rb", "4i", 0.0816, 0, 0.3612], ["Rb", "4i", 0.299, 0, 0.1685], ["Mn", "4i", 0.3922, 0, 0.8336], ["Se", "4i", 0.388, 0, 0.5896], ["S", "4g", 0, 0.2613, 0], ["S", "4i", 0.2065, 0, 0.7643]], "relaxed_in": "r²SCAN+rVV10", "starting_structure": "a calculated one from the Open Quantum Materials Database"}, "values": {"refractive_index_at_long_wavelengths": 2.43, "electronic_permittivity": 5.96, "refractive_index_at_589_nm": 2.9, "refractive_index_at_589_nm_by_polarisation": {"along b": 1.96, "at 7° from a": 2.69, "nearly perpendicular to the ab plane": 4.06}, "birefringence_at_long_wavelengths": 0.56, "birefringence_at_589_nm": 2.095, "abbe_number": null, "onset_of_direct_absorption_at_1_per_μm_eV": 1.14, "onset_above_band_gap_eV": 0.09, "onset_of_direct_absorption_at_10_per_μm_eV": 1.17, "direct_absorption_at_589_nm_per_μm": 5.5, "efficiency_of_an_ideal_solar_cell_0.5_μm_thick_by_direct_absorption_percent": 28.4}, "ground_state": {"method": "r²SCAN+rVV10", "program": "dft", "energy_above_hull_meV_per_atom": 98, "magnetic_order": "antiferromagnetic"}, "notes_on_the_results": {"notes": ["Every transition is moved up by 0.72 eV, which makes the least direct gap 1.14 eV, as in HSE06. The band gap in HSE06 is 1.05 eV, and without phonons nothing is absorbed between the two.", "The transition across r²SCAN+rVV10's least direct gap is weak: its Kane energy 2|p|²/m is 0.04 eV, as a mean over polarisations. Several states lie at each end, and the Kane energy is summed over those at one end. No transition at that point up to 3.0 eV higher has a mean Kane energy of 1 eV. But absorption is strong just above that gap, so the transition across the least direct gap doesn't describe the edge.", "Some polarisation reaches 1 per μm at 1.14 eV, and at 1.58 eV all of them do, a spread of 0.44 eV. The first polarisation lies perpendicular to the ab plane and the last at 58° from a, 33° apart. In between, the strongest absorption falls back to 1.5 per μm, at 1.51 eV.", "Up to 8 eV, the mean ε₂, smoothed by 0.1 eV, has 7 peaks, of which the lowest in energy and the most prominent are 2.9 at 1.2 eV, 3.6 at 1.7 eV, 4.6 at 2.9 eV and 4.3 at 4.0 eV.", "Light of 589 nm lies above the direct gap, so the index there is the real part of a complex one, which we haven't tested and which can change fast with the wavelength. The mean index doesn't rise from 656 nm to 486, where it is 2.22 and 2.19, so it has no Abbe number.", "The mean indices, the absorption, its onsets and the efficiency are from n and k averaged over the three principal polarisations, whose permittivities are the eigenvalues of the complex tensor. The electronic permittivity is the mean of those eigenvalues in the static limit, and so needn't be the mean index squared. At 589 nm the three polarisations have indices of 1.96, 2.69 and 4.06, and coefficients 4πk/λ of 1.5, 4.1 and 11 per μm. The onsets that are given for single polarisations are for linear ones, which needn't be these. Where the polarisations differ much, a real film or powder can be far from their mean, depending on its grains' size and orientation.", "Sunlight (AM1.5G) offers 45.5 mA/cm² above the band gap of 1.05 eV, of which a film 500 nm thick on a mirror, with no reflection at its front, absorbs 40.6 by direct transitions. With only the radiative loss of a perfect absorber with that gap, a film's efficiency would be 28.4%. That is as uncertain as the absorption near the edge.", "The shift exceeds the gap that it corrects, so the strength of the absorption near the edge is uncertain. Where that absorption is strong, the index is uncertain too, even at long wavelengths. In a magnet one shift for all transitions is crude, and those within an ion's own shell, which colour many such crystals, are missing."]}, "run_times": {"this_property": ["HSE06 single point with band energies (24 atoms, 12 k-points, bands at 9 k-points, spin-polarised): 82 s on 32 vCPUs (Intel Xeon).", "r²SCAN+rVV10 single point with independent-particle optics (24 atoms, 72 k-points, 267 bands, k·p interpolation between the k-points, spin-polarised): 4.7 min on 16 vCPUs (Intel Xeon).", "r²SCAN+rVV10 single point with independent-particle optics (24 atoms, 72 k-points, 1 k-point for the optics, 51 empty bands, spin-polarised): 3.5 min on 16 vCPUs (Intel Xeon).", "Together these used 2.9 vCPU-hours."]}}